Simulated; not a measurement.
{"defect": "a vacancy of N", "place": "6.2 Å into the GaN from interface 2, the N face, (000-1), of GaN under Al₂SiO₅", "stack": "Al₂SiO₅ on GaN(0001)", "series": ["the N vacancy in a stack of Al₂SiO₅ on GaN(0001), by its depth at interface 1, the Ga face, (0001), of GaN under Al₂SiO₅"], "model": "The clean cell has 275 atoms and is 11.5 × 11.5 Å in the plane. It repeats 13 Å of GaN and 11 Å of amorphous Al₂SiO₅, with no vacuum. The cell is a periodic stack of 13 Å of GaN(0001), at its own r²SCAN lattice in the plane, and 11 Å of amorphous Al₂SiO₅, of about 2.8 g/cm³. The channel's two faces have 14 Ga–O, 7 N–Al, 5 N–Si, 3 N–H and 1 Ga–H bonds. The film has just enough oxygen to close every shell. The learned potentials NEP89 and PET-MAD melted the film and cooled it over about 110 ps, with restraints that kept the faces' chosen bonds, the layers and a small dipole, and kept it from crystallising. It was chosen from several such quenches for a clean gap and a weak field in the channel, in r²SCAN. r²SCAN made and undid 12 defects in it, to let it settle, and relaxed its atoms and its period. A real interface has many local structures, and this is only one model.", "method": "Plane-wave PAW DFT in our DFT code, with waves that fade out about a cutoff of 510 eV and end at 561, the one k-point (¼, ¼, ¼) and 0.01 eV of Gaussian smearing. The meta-GGA r²SCAN and the screened hybrid HSE06 each relaxed all the atoms, at a fixed lattice. The learned potential PET-MAD, which knows no charge, relaxed 86 starts near this site and proposed 32 forms. Rough neutral single points, and then the relaxed states' orbitals, suggested which charges could be stable with the Fermi level between about -0.2 and 3.5 eV on HSE06's scale below. No charge past ±4 was tried, nor past ±2 in a cell that differs from the clean one only by an O atom or an added H. r²SCAN relaxed the likeliest forms, and some that were built by rule, with the charge +3, +2, +1, 0, −1, −2, −3 or −4. In each charge that it held, it also relaxed any new form among the lowest two that another learned potential found from those forms and 32 or more distortions. That search had two rounds, whose starts and forms are counted together, repeats included. The second had more and other distortions, and handed up to twice as many forms to r²SCAN. HSE06 relaxed the lowest of them and further starts, with the charge +3, +2, +1, 0, −1 or −2. Each charge's lowest state was then solved again, in every functional, with a free spin and a search for lower electronic states. A charge counts only if it stays at the defect. Its periodic images are removed by this study's own solution of Komsa and Pasquarello's model, with a Gaussian charge and a fitted dipole between layers of calculated permittivity, lined up at the far atoms. As a check, HSE06 relaxed each state again in a cell of twice the area, without that search. A layer's band edges are calculated apart, in the same functional on a k-mesh, and lined up by the potential at its inner atoms. They are the bulk material's, and lack a thin layer's confinement, though a monolayer's are those of the lone sheet. A crystal's have r²SCAN's shift from spin–orbit coupling, which nothing else has, and a glass's lie in the tails of its bands. No energy has vibrations or temperature.", "known_errors": "Against 10 measured levels of dangling bonds at Si and SiC under SiO₂, HSE06 was 0.58 eV off on average (28% of the gap). That failed our check, as it did no better between like cases than predicting no change. On Si its +1/0 levels were on average 0.31 eV too low (28%), and its 0/−1 levels 0.13 eV too high (12%). On SiC those of a C adatom over a second-layer C, which may not be the measured centre, were 2.01 eV too high (62%). On the hollow site, which was tried afterwards, its +1/0 level was 0.43 eV too low (13%), and its 0/−1 level 0.92 eV too high (28%). Against 46 measured levels of main-group defects in bulk crystals, placed in the middle of such stacks' channels, HSE06 gave a value for 43, and was 0.13 eV off on average (7% of the gap). That missed our marks, but beat predicting no change between like cases. Against 24 measured levels of transition metals placed likewise, HSE06 was 0.18 eV off on average (13% of the gap). That passed our check. Against 9 measured levels in insulators, which are less surely assigned, HSE06 gave a value for 7, and was 0.54 eV off on average (8% of the insulator's calculated gap), mostly too low. That missed our marks, but beat predicting no change between like cases. Against 36 measured valence offsets at insulators, HSE06 was 0.73 eV off on average (36% of their size), mostly too low. That missed our marks, but beat predicting no change between like cases. HSE06's isotropic hyperfine couplings were a median of 22% from 9 measured ones. That missed our marks, but beat predicting no change between like cases. A 4×4 k-mesh moved r²SCAN's formation energies of seven defects by up to 0.03 eV (about 1%) in a stack on Si that is 12 Å wide, and a Si vacancy's by 0.18 eV (about 5%) in one of 11 Å. The search for forms had one round unless the method says two, and it can miss a lower one, above all in a glass. After one round, a harder search put some charge over 0.1 eV lower in r²SCAN in 18 of 70 random defects, by 0.55 eV on average (19% of those formation energies) and up to 1.3. After two, a third round did so in 8 of 50 others, by 0.47 eV on average (23% of those formation energies) and up to 1.0. A state with fewer than two unpaired electrons had our DFT code's light search for lower electronic states, and its standard one lowered none of 180 such states. In 139 defects, VASP's r²SCAN levels on the same structures differed by 0.02 eV on average (0.8% of the first layer's HSE06 gap).", "conventions": "Edges, levels and orbitals count from each functional's own valence edge of GaN, where that layer comes nearest to the defect. A formation energy has the Fermi level there, and exchanges atoms with N₂ molecules. Atoms keep their numbers in the clean stack. The near atoms' places count from the defect's centre, with z across the layers. Each is at its periodic image nearest that, so a bond may cross the cell's edge. An IAO charge is an atom's charge in our DFT code's intrinsic atomic orbitals. A distortion includes any shift of whole layers against each other, which so small a cell can exaggerate.", "the_site_in_the_clean_stack_in_HSE06": {"atoms": [{"atom": "N61", "bonds_angstrom": ["Ga 1.939", "Ga 1.945", "Ga 1.945", "Ga 1.946"], "bond_angles_degrees": [107.4, 108.6, 109.0, 110.4, 110.6, 110.8], "iao_charge": -0.86}], "distances_between_its_neighbours_angstrom": [3.13, 3.16, 3.17, 3.19, 3.19, 3.2]}, "band_edges_eV": {"HSE06": {"GaN": {"valence": 0.0, "conduction": 3.21}, "amorphous Al₂SiO₅": {"valence": -0.95, "conduction": 4.77}}, "HISS": {"GaN": {"valence": 0.0, "conduction": 4.06}, "amorphous Al₂SiO₅": {"valence": -1.18, "conduction": 5.58}}, "TASK": {"GaN": {"valence": 0.0, "conduction": 3.11}, "amorphous Al₂SiO₅": {"valence": -0.77, "conduction": 5.75}}, "r²SCAN": {"GaN": {"valence": 0.0, "conduction": 2.36}, "amorphous Al₂SiO₅": {"valence": -0.69, "conduction": 3.93}}, "G₀W₀ from HSE06, in the bulk crystal, on HSE06's scale, with no like correction to the defect's levels": {"known_error": "G₀W₀'s edges aren't shown to be better than the hybrids'. It has no vertex terms or vibrations, its gap of Si is 1.41 eV, or 26% over the 1.12 measured at room temperature, and a start from r²SCAN made seven crystals' gaps 6 to 15% narrower.", "GaN": {"valence": -0.8, "conduction": 3.11}}}, "lowest held charges as the Fermi level rises through the gap of GaN": {"HSE06": ["+3", "+1", "0", "−1"], "HISS": ["+3", "+1", "0", "−1"], "TASK": ["+1", "0", "−1"], "r²SCAN": ["+1", "0"]}, "charge_transition_levels": [{"charges": "+3/+2", "eV": {"HSE06": 0.49, "HISS": 0.88, "TASK": 0.0, "r²SCAN": -0.09}, "against GaN": {"in the gap": ["HSE06", "HISS", "TASK"], "under the valence edge": ["r²SCAN"]}, "in_HSE06": {"both_charges_can_be_the_lowest": false, "mass_weighted_distortion_angstrom_root_u": 4.4, "note": "The two charges differ in their bonds, so the distortion and any relaxation energy include that rebonding, which may have a barrier.", "from the edges of GaN, eV": {"over_valence": 0.49, "under_conduction": 2.72}, "from the edges of amorphous Al₂SiO₅, eV": {"over_valence": 1.44, "under_conduction": 4.27}, "at the fixed atoms of charge +3": {"vertical_level_eV": 1.49, "relaxation_energy_eV": 1.0}, "at the fixed atoms of charge +2": {"vertical_level_eV": -0.43, "relaxation_energy_eV": 0.92}, "eV in a cell of twice the area": 0.43}}, {"charges": "+3/+1", "eV": {"HSE06": 0.42, "HISS": 0.81, "TASK": -0.11, "r²SCAN": -0.13}, "against GaN": {"in the gap": ["HSE06", "HISS"], "under the valence edge": ["TASK", "r²SCAN"]}, "in_HSE06": {"both_charges_can_be_the_lowest": true, "mass_weighted_distortion_angstrom_root_u": 8.3, "note": "The two charges differ in their bonds, so the distortion and any relaxation energy include that rebonding, which may have a barrier.", "from the edges of GaN, eV": {"over_valence": 0.42, "under_conduction": 2.79}, "from the edges of amorphous Al₂SiO₅, eV": {"over_valence": 1.37, "under_conduction": 4.35}, "eV in a cell of twice the area": 0.37}}, {"charges": "+2/+1", "eV": {"HSE06": 0.35, "HISS": 0.74, "TASK": -0.22, "r²SCAN": -0.16}, "against GaN": {"in the gap": ["HSE06", "HISS"], "under the valence edge": ["TASK", "r²SCAN"]}, "in_HSE06": {"both_charges_can_be_the_lowest": false, "mass_weighted_distortion_angstrom_root_u": 3.9, "from the edges of GaN, eV": {"over_valence": 0.35, "under_conduction": 2.86}, "from the edges of amorphous Al₂SiO₅, eV": {"over_valence": 1.3, "under_conduction": 4.42}, "at the fixed atoms of charge +2": {"vertical_level_eV": 1.32, "relaxation_energy_eV": 0.97}, "at the fixed atoms of charge +1": {"vertical_level_eV": -0.48, "relaxation_energy_eV": 0.83}, "eV in a cell of twice the area": 0.31}}, {"charges": "+1/0", "eV": {"HSE06": 2.98, "HISS": 3.48, "TASK": 2.54, "r²SCAN": 2.32}, "against GaN": {"in the gap": ["HSE06", "HISS", "TASK", "r²SCAN"]}, "in_HSE06": {"both_charges_can_be_the_lowest": true, "mass_weighted_distortion_angstrom_root_u": 3.4, "from the edges of GaN, eV": {"over_valence": 2.98, "under_conduction": 0.23}, "from the edges of amorphous Al₂SiO₅, eV": {"over_valence": 3.93, "under_conduction": 1.79}, "at the fixed atoms of charge +1": {"vertical_level_eV": 3.73, "relaxation_energy_eV": 0.75}, "at the fixed atoms of charge 0": {"vertical_level_eV": 2.13, "relaxation_energy_eV": 0.85}, "eV in a cell of twice the area": 2.97}}, {"charges": "0/−1", "eV": {"HSE06": 3.06, "HISS": 3.55, "TASK": 2.6, "r²SCAN": 2.49}, "against GaN": {"in the gap": ["HSE06", "HISS", "TASK"], "over the conduction edge": ["r²SCAN"]}, "in_HSE06": {"both_charges_can_be_the_lowest": true, "mass_weighted_distortion_angstrom_root_u": 3.0, "from the edges of GaN, eV": {"over_valence": 3.06, "under_conduction": 0.15}, "from the edges of amorphous Al₂SiO₅, eV": {"over_valence": 4.01, "under_conduction": 1.71}, "at the fixed atoms of charge 0": {"vertical_level_eV": 3.82, "relaxation_energy_eV": 0.77}, "at the fixed atoms of charge −1": {"vertical_level_eV": 2.28, "relaxation_energy_eV": 0.78}, "eV in a cell of twice the area": 3.08}}], "U = E(q+1) + E(q−1) − 2E(q), in eV, by q": {"+2": {"HSE06": -0.15, "HISS": -0.14, "TASK": -0.22, "r²SCAN": -0.07}, "+1": {"HSE06": 2.63, "HISS": 2.74, "TASK": 2.76, "r²SCAN": 2.48}, "0": {"HSE06": 0.08, "HISS": 0.07, "TASK": 0.06, "r²SCAN": 0.16}}, "charge_states": [{"charge": "+3", "formation_energy_eV": {"HSE06": 0.28, "HISS": -0.5, "r²SCAN": 2.12}, "in_HSE06": {"net_spin_moment_mu_B": 0, "atoms": [{"atom": "Ga88", "bonds_angstrom": {"N73": 1.862, "N70": 1.865, "N103": 1.869}, "bond_angles_degrees": [117.1, 118.3, 120.1], "iao_charge": 0.89, "iao_charge_in_the_clean_stack": 0.86}, {"atom": "Ga76", "bonds_angstrom": {"N65": 1.864, "N75": 1.867, "N91": 1.873}, "bond_angles_degrees": [118.5, 118.7, 119.0], "iao_charge": 0.9, "iao_charge_in_the_clean_stack": 0.86}, {"atom": "Ga77", "bonds_angstrom": {"N63": 1.865, "N62": 1.868, "N92": 1.878}, "bond_angles_degrees": [118.4, 118.7, 118.9], "iao_charge": 0.89, "iao_charge_in_the_clean_stack": 0.86}, {"atom": "Ga46", "bonds_angstrom": {"N43": 1.867, "N32": 1.87, "N31": 1.872}, "bond_angles_degrees": [118.0, 120.2, 121.2], "iao_charge": 0.9, "iao_charge_in_the_clean_stack": 0.86}], "distances_across_the_defect_angstrom": {"Ga76–Ga77": 3.89, "Ga88–Ga76": 3.89, "Ga88–Ga77": 3.89, "Ga88–Ga46": 3.91, "Ga77–Ga46": 3.99, "Ga76–Ga46": 3.99}, "new_bonds_angstrom": {"Al231–O256": 2.19}, "largest_move_of_a_host_atom_angstrom": {"within 5 Å": 0.58, "beyond": 0.2}, "localised_orbitals": [{"eV": 1.36, "spin": "both", "filling": 0.0, "share_on_the_near_atoms": 0.85, "largest_shares": {"Ga88": 0.16, "Ga76": 0.15, "Ga77": 0.15, "Ga46": 0.08}}, {"eV": 3.69, "spin": "both", "filling": 0.0, "share_on_the_near_atoms": 0.55, "largest_shares": {"Ga88": 0.11, "Ga76": 0.07, "Ga77": 0.07, "Ga46": 0.05}}, {"eV": 3.83, "spin": "both", "filling": 0.0, "share_on_the_near_atoms": 0.42, "largest_shares": {"Ga88": 0.09, "Ga46": 0.06, "N103": 0.04, "Ga77": 0.03}}], "included_correction_for_periodic_images_eV": 0.91, "near_atoms_angstrom": {"Ga88": [-1.62, 1.55, 0.7], "Ga77": [2.15, 0.62, 0.75], "Ga76": [-0.54, -2.18, 0.77], "Ga46": [-0.04, 0.01, -2.52], "N103": [-1.33, 1.28, 2.52], "N75": [-2.22, -2.27, -0.04], "N63": [2.19, 2.3, -0.06], "N92": [1.77, 0.51, 2.58], "N65": [0.9, -3.05, -0.03], "N32": [1.76, 0.5, -2.6], "N31": [-0.46, -1.81, -2.58], "N62": [3.09, -0.78, -0.06], "Ga106": [-0.02, 0.0, 3.2], "N91": [-0.46, -1.8, 2.61], "N73": [-0.87, 3.08, -0.06], "N70": [-3.12, 0.76, -0.09], "N43": [-1.37, 1.32, -2.62]}}, "change of HSE06's formation energy in a cell of twice the area, eV": 0.09}, {"charge": "+2", "formation_energy_eV": {"HSE06": 0.77, "HISS": 0.38, "r²SCAN": 2.03}, "in_HSE06": {"net_spin_moment_mu_B": 1, "atoms": [{"atom": "Ga88", "bonds_angstrom": {"N73": 1.893, "N70": 1.898, "N103": 1.899}, "bond_angles_degrees": [113.4, 114.6, 115.7], "iao_charge": 0.77, "iao_charge_in_the_clean_stack": 0.86}, {"atom": "Ga76", "bonds_angstrom": {"N65": 1.891, "N75": 1.895, "N91": 1.901}, "bond_angles_degrees": [115.0, 115.1, 115.6], "iao_charge": 0.79, "iao_charge_in_the_clean_stack": 0.86}, {"atom": "Ga77", "bonds_angstrom": {"N63": 1.891, "N62": 1.895, "N92": 1.906}, "bond_angles_degrees": [115.1, 115.2, 115.6], "iao_charge": 0.79, "iao_charge_in_the_clean_stack": 0.86}, {"atom": "Ga46", "bonds_angstrom": {"N32": 1.882, "N43": 1.884, "N31": 1.886}, "bond_angles_degrees": [115.4, 116.9, 117.6], "iao_charge": 0.82, "iao_charge_in_the_clean_stack": 0.86}], "distances_across_the_defect_angstrom": {"Ga88–Ga46": 3.49, "Ga88–Ga76": 3.52, "Ga88–Ga77": 3.53, "Ga76–Ga77": 3.55, "Ga77–Ga46": 3.58, "Ga76–Ga46": 3.58}, "largest_move_of_a_host_atom_angstrom": {"within 5 Å": 0.29, "beyond": 0.11}, "hirshfeld_spins": {"Ga88": 0.16, "Ga76": 0.14, "Ga77": 0.14, "Ga46": 0.11}, "hyperfine_couplings_MHz": [{"atom": "Ga88", "isotope": "Ga-69", "isotropic": 77.3, "principal_values": [45.9, 46.0, 140.0]}, {"atom": "Ga76", "isotope": "Ga-69", "isotropic": 50.2, "principal_values": [22.9, 23.2, 104.5]}, {"atom": "Ga77", "isotope": "Ga-69", "isotropic": 43.3, "principal_values": [16.9, 17.2, 95.8]}, {"atom": "Ga46", "isotope": "Ga-69", "isotropic": -10.9, "principal_values": [-31.3, -31.2, 29.7]}], "localised_orbitals": [{"eV": -0.22, "spin": "up", "filling": 1.0, "share_on_the_near_atoms": 0.81, "largest_shares": {"Ga88": 0.14, "Ga76": 0.12, "Ga77": 0.12, "Ga46": 0.1}}, {"eV": 1.14, "spin": "down", "filling": 0.0, "share_on_the_near_atoms": 0.85, "largest_shares": {"Ga88": 0.15, "Ga76": 0.14, "Ga77": 0.14, "Ga46": 0.11}}, {"eV": 3.3, "spin": "up", "filling": 0.0, "share_on_the_near_atoms": 0.5, "largest_shares": {"Ga77": 0.14, "Ga76": 0.1, "N63": 0.04, "N75": 0.03}}, {"eV": 3.38, "spin": "up", "filling": 0.0, "share_on_the_near_atoms": 0.75, "largest_shares": {"Ga76": 0.15, "Ga46": 0.12, "Ga88": 0.1, "Ga77": 0.1}}], "included_correction_for_periodic_images_eV": 0.42, "near_atoms_angstrom": {"Ga88": [-1.46, 1.4, 0.63], "Ga77": [1.97, 0.57, 0.69], "Ga76": [-0.5, -1.98, 0.71], "Ga46": [-0.03, 0.02, -2.23], "N103": [-1.32, 1.28, 2.52], "N31": [-0.45, -1.79, -2.56], "N32": [1.75, 0.5, -2.58], "N65": [0.89, -3.04, -0.02], "N92": [1.76, 0.51, 2.58], "N75": [-2.22, -2.27, -0.04], "N63": [2.19, 2.3, -0.06], "N62": [3.09, -0.77, -0.05], "N73": [-0.87, 3.06, -0.05], "N91": [-0.46, -1.79, 2.6], "N70": [-3.1, 0.76, -0.08], "Ga106": [-0.02, 0.0, 3.2], "N43": [-1.35, 1.3, -2.61]}}, "change of HSE06's formation energy in a cell of twice the area, eV": 0.03}, {"charge": "+1", "formation_energy_eV": {"HSE06": 1.12, "HISS": 1.13, "r²SCAN": 1.87}, "in_HSE06": {"net_spin_moment_mu_B": 0, "atoms": [{"atom": "Ga88", "bonds_angstrom": {"N73": 1.929, "N70": 1.935, "N103": 1.936}, "bond_angles_degrees": [108.8, 110.0, 111.1], "iao_charge": 0.68, "iao_charge_in_the_clean_stack": 0.86}, {"atom": "Ga76", "bonds_angstrom": {"N65": 1.922, "N75": 1.926, "N91": 1.937}, "bond_angles_degrees": [110.6, 110.9, 111.9], "iao_charge": 0.72, "iao_charge_in_the_clean_stack": 0.86}, {"atom": "Ga77", "bonds_angstrom": {"N63": 1.922, "N62": 1.926, "N92": 1.94}, "bond_angles_degrees": [111.0, 111.3, 111.4], "iao_charge": 0.72, "iao_charge_in_the_clean_stack": 0.86}, {"atom": "Ga46", "bonds_angstrom": {"N32": 1.919, "N31": 1.924, "N43": 1.927}, "bond_angles_degrees": [110.1, 111.0, 111.5], "iao_charge": 0.71, "iao_charge_in_the_clean_stack": 0.86}], "distances_across_the_defect_angstrom": {"Ga88–Ga46": 3.12, "Ga77–Ga46": 3.21, "Ga76–Ga46": 3.21, "Ga88–Ga76": 3.22, "Ga88–Ga77": 3.23, "Ga76–Ga77": 3.27}, "largest_move_of_a_host_atom_angstrom": {"within 5 Å": 0.04, "beyond": 0.03}, "localised_orbitals": [{"eV": -0.27, "spin": "both", "filling": 1.0, "share_on_the_near_atoms": 0.74, "largest_shares": {"Ga88": 0.11, "Ga46": 0.1, "Ga76": 0.1, "Ga77": 0.1}}, {"eV": 3.51, "spin": "both", "filling": 0.0, "share_on_the_near_atoms": 0.58, "largest_shares": {"Ga77": 0.15, "Ga76": 0.1, "Ga46": 0.07, "Ga88": 0.05}}, {"eV": 3.56, "spin": "both", "filling": 0.0, "share_on_the_near_atoms": 0.73, "largest_shares": {"Ga76": 0.16, "Ga46": 0.13, "Ga77": 0.1, "Ga88": 0.07}}, {"eV": 3.79, "spin": "both", "filling": 0.0, "share_on_the_near_atoms": 0.73, "largest_shares": {"Ga88": 0.22, "Ga46": 0.13, "N103": 0.06, "Ga76": 0.06}}], "included_correction_for_periodic_images_eV": 0.11, "near_atoms_angstrom": {"Ga88": [-1.33, 1.28, 0.57], "Ga46": [-0.03, 0.02, -1.96], "Ga76": [-0.46, -1.82, 0.64], "Ga77": [1.81, 0.53, 0.62], "N103": [-1.31, 1.27, 2.51], "N31": [-0.45, -1.77, -2.53], "N32": [1.74, 0.5, -2.55], "N92": [1.75, 0.51, 2.56], "N65": [0.89, -3.02, -0.02], "N75": [-2.21, -2.26, -0.03], "N91": [-0.45, -1.78, 2.58], "N62": [3.07, -0.76, -0.04], "N73": [-0.86, 3.05, -0.04], "N63": [2.19, 2.29, -0.05], "N70": [-3.08, 0.76, -0.07], "N43": [-1.33, 1.29, -2.59], "Ga106": [-0.02, 0.0, 3.21]}}, "change of HSE06's formation energy in a cell of twice the area, eV": -0.01}, {"charge": "0", "formation_energy_eV": {"HSE06": 4.1, "HISS": 4.61, "r²SCAN": 4.19}, "in_HSE06": {"net_spin_moment_mu_B": 1, "atoms": [{"atom": "Ga88", "bonds_angstrom": {"N73": 1.948, "N70": 1.954, "N103": 2.0, "Ga46": 2.84}, "bond_angles_degrees": [93.9, 94.6, 104.9, 106.1, 110.9, 144.3], "iao_charge": 0.62, "iao_charge_in_the_clean_stack": 0.86}, {"atom": "Ga76", "bonds_angstrom": {"N65": 1.945, "N91": 1.963, "N75": 1.995}, "bond_angles_degrees": [106.1, 107.1, 111.6], "iao_charge": 0.63, "iao_charge_in_the_clean_stack": 0.86}, {"atom": "Ga77", "bonds_angstrom": {"N62": 1.951, "N92": 1.967, "N63": 1.991}, "bond_angles_degrees": [106.5, 106.6, 111.9], "iao_charge": 0.63, "iao_charge_in_the_clean_stack": 0.86}, {"atom": "Ga46", "bonds_angstrom": {"N43": 1.957, "N32": 1.963, "N31": 1.969, "Ga88": 2.84}, "bond_angles_degrees": [78.4, 103.4, 109.9, 110.4, 124.7, 125.3], "iao_charge": 0.61, "iao_charge_in_the_clean_stack": 0.86}], "distances_across_the_defect_angstrom": {"Ga88–Ga46": 2.84, "Ga76–Ga77": 2.97, "Ga77–Ga46": 3.15, "Ga88–Ga76": 3.15, "Ga76–Ga46": 3.16, "Ga88–Ga77": 3.16}, "largest_move_of_a_host_atom_angstrom": {"within 5 Å": 0.16, "beyond": 0.05}, "hirshfeld_spins": {"Ga46": 0.15, "Ga76": 0.14, "Ga77": 0.14, "Ga88": 0.12}, "hyperfine_couplings_MHz": [{"atom": "Ga46", "isotope": "Ga-69", "isotropic": 864.1, "principal_values": [825.7, 830.2, 936.4]}, {"atom": "Ga76", "isotope": "Ga-69", "isotropic": 737.1, "principal_values": [701.7, 703.4, 806.3]}, {"atom": "Ga77", "isotope": "Ga-69", "isotropic": 712.3, "principal_values": [678.0, 679.5, 779.4]}, {"atom": "Ga88", "isotope": "Ga-69", "isotropic": 592.8, "principal_values": [563.0, 563.0, 652.3]}], "localised_orbitals": [{"eV": 0.0, "spin": "down", "filling": 1.0, "share_on_the_near_atoms": 0.72, "largest_shares": {"Ga88": 0.1, "Ga46": 0.1, "Ga76": 0.09, "Ga77": 0.09}}, {"eV": 2.39, "spin": "up", "filling": 1.0, "share_on_the_near_atoms": 0.84, "largest_shares": {"Ga46": 0.14, "Ga76": 0.14, "Ga77": 0.14, "Ga88": 0.11}}, {"eV": 3.64, "spin": "down", "filling": 0.0, "share_on_the_near_atoms": 0.79, "largest_shares": {"Ga46": 0.14, "Ga77": 0.13, "Ga76": 0.13, "Ga88": 0.11}}, {"eV": 3.9, "spin": "up", "filling": 0.0, "share_on_the_near_atoms": 0.42, "largest_shares": {"Ga76": 0.09, "Ga77": 0.09, "Ga88": 0.04, "N75": 0.03}}, {"eV": 4.24, "spin": "up", "filling": 0.0, "share_on_the_near_atoms": 0.62, "largest_shares": {"Ga88": 0.15, "Ga46": 0.12, "N103": 0.06, "Ga76": 0.05}}], "included_correction_for_periodic_images_eV": 0.0, "near_atoms_angstrom": {"Ga88": [-1.29, 1.25, 0.45], "Ga46": [-0.11, 0.1, -1.87], "Ga76": [-0.32, -1.75, 0.68], "Ga77": [1.74, 0.39, 0.66], "N103": [-1.28, 1.24, 2.44], "N31": [-0.44, -1.73, -2.51], "N75": [-2.13, -2.23, 0.0], "N32": [1.7, 0.5, -2.53], "N63": [2.16, 2.21, -0.02], "Ga106": [0.0, -0.01, 3.2], "N73": [-0.88, 3.08, -0.06], "N70": [-3.11, 0.77, -0.09], "N65": [0.92, -3.07, -0.01], "N92": [1.79, 0.49, 2.62], "N62": [3.12, -0.8, -0.04], "N91": [-0.44, -1.81, 2.64], "N43": [-1.39, 1.35, -2.66]}}, "change of HSE06's formation energy in a cell of twice the area, eV": -0.02, "higher_forms_without_the_electronic_search": {"r²SCAN": [{"eV_higher": 0.1, "net_spin_moment_mu_B": 1}, {"eV_higher": 0.13, "net_spin_moment_mu_B": 1}]}}, {"charge": "−1", "formation_energy_eV": {"HSE06": 7.16, "HISS": 8.16, "r²SCAN": 6.68}, "in_HSE06": {"net_spin_moment_mu_B": 0, "atoms": [{"atom": "Ga88", "bonds_angstrom": {"N73": 1.969, "N70": 1.975, "N103": 2.077, "Ga46": 2.611}, "bond_angles_degrees": [97.8, 98.5, 101.3, 102.5, 110.5, 144.4], "iao_charge": 0.56, "iao_charge_in_the_clean_stack": 0.86}, {"atom": "Ga76", "bonds_angstrom": {"N65": 1.969, "N91": 1.994, "N75": 2.084, "Ga77": 2.678}, "bond_angles_degrees": [97.2, 98.7, 101.3, 102.6, 112.0, 144.0], "iao_charge": 0.55, "iao_charge_in_the_clean_stack": 0.86}, {"atom": "Ga77", "bonds_angstrom": {"N62": 1.977, "N92": 1.999, "N63": 2.078, "Ga76": 2.678}, "bond_angles_degrees": [97.3, 97.7, 101.8, 102.0, 112.3, 144.7], "iao_charge": 0.55, "iao_charge_in_the_clean_stack": 0.86}, {"atom": "Ga46", "bonds_angstrom": {"N43": 1.987, "N32": 2.007, "N31": 2.015, "Ga88": 2.611}, "bond_angles_degrees": [81.9, 98.3, 108.9, 109.3, 127.0, 127.7], "iao_charge": 0.54, "iao_charge_in_the_clean_stack": 0.86}], "distances_across_the_defect_angstrom": {"Ga88–Ga46": 2.61, "Ga76–Ga77": 2.68, "Ga77–Ga46": 3.11, "Ga76–Ga46": 3.12, "Ga88–Ga76": 3.13, "Ga88–Ga77": 3.13}, "new_bonds_angstrom": {"Ga46–Ga88": 2.61, "Ga76–Ga77": 2.68}, "largest_move_of_a_host_atom_angstrom": {"within 5 Å": 0.3, "beyond": 0.07}, "localised_orbitals": [{"eV": 2.54, "spin": "both", "filling": 1.0, "share_on_the_near_atoms": 0.85, "largest_shares": {"Ga46": 0.14, "Ga76": 0.14, "Ga77": 0.13, "Ga88": 0.12}}, {"eV": 4.71, "spin": "both", "filling": 0.0, "share_on_the_near_atoms": 0.38, "largest_shares": {"Ga88": 0.08, "Ga46": 0.06, "Ga76": 0.04, "Ga77": 0.04}}, {"eV": 4.92, "spin": "both", "filling": 0.0, "share_on_the_near_atoms": 0.49, "largest_shares": {"Ga77": 0.1, "Ga76": 0.1, "Ga88": 0.05, "Ga46": 0.04}}], "included_correction_for_periodic_images_eV": 0.09, "near_atoms_angstrom": {"Ga88": [-1.27, 1.22, 0.32], "Ga46": [-0.18, 0.17, -1.8], "Ga77": [1.68, 0.25, 0.7], "Ga76": [-0.18, -1.68, 0.72], "N103": [-1.26, 1.22, 2.4], "N75": [-2.07, -2.2, 0.02], "N63": [2.14, 2.15, 0.01], "N31": [-0.44, -1.7, -2.5], "N32": [1.67, 0.49, -2.52], "Ga106": [0.01, -0.03, 3.19], "N73": [-0.9, 3.11, -0.07], "N70": [-3.15, 0.78, -0.1], "N65": [0.96, -3.12, 0.0], "N92": [1.82, 0.48, 2.68], "N62": [3.17, -0.83, -0.04], "N91": [-0.43, -1.84, 2.69], "N43": [-1.44, 1.39, -2.72]}}, "change of HSE06's formation energy in a cell of twice the area, eV": 0.01, "higher_forms_without_the_electronic_search": {"r²SCAN": [{"eV_higher": 0.19, "net_spin_moment_mu_B": 0, "new_bonds_angstrom": {"Ga46–Ga77": 2.63, "Ga76–Ga88": 2.66}}, {"eV_higher": 0.26, "net_spin_moment_mu_B": 0, "new_bonds_angstrom": {"Ga46–Ga76": 2.64, "Ga77–Ga88": 2.66}}]}}], "to_add_to_HSE06's_formation_energies_eV": {"with N from GaN that is in equilibrium with the element Ga": -1.12}, "HSE06's levels beyond that range, without the electronic search, eV": {"−1/−2": 4.3}, "charges_tried_and_not_held": {"r²SCAN": {"−3": "an electron lay in the stack's own empty states, wholly or in part", "−4": "an electron lay in the stack's own empty states, wholly or in part"}}, "agreement_of_the_functionals": {"formation_energies_of_one_sign": "4 of 5"}, "run_times": ["r²SCAN relaxation in our DFT code, 29 runs (274 to 275 atoms): 116 to 1,063 s each on 16 vCPUs (AMD EPYC, AMD EPYC 9755, Intel Xeon).", "search of the defect's forms with the learned potential PET-MAD, 2 runs (274 atoms): 239 to 290 s each on 16 vCPUs (AMD EPYC, Intel Xeon).", "r²SCAN single point with a search for lower states in our DFT code, 6 runs (274 to 275 atoms): 134 to 565 s each on 16 vCPUs (AMD EPYC, Intel Xeon).", "r²SCAN rough single points on the proposed forms in our DFT code, 8 runs (274 atoms): 123 to 242 s each on 16 vCPUs (AMD EPYC, AMD EPYC 9755, Intel Xeon).", "relaxations with a learned potential, and not DFT, 10 runs (274 atoms): 6 to 12 s each on one shared H100.", "HSE06 relaxation in our DFT code, 4 runs (274 to 275 atoms): 426 to 1,418 s each on 16 vCPUs (AMD EPYC, Intel Xeon).", "HSE06 single point with a search for lower states in our DFT code (275 atoms): 43 s on one H200.", "HSE06 relaxation in our DFT code, 3 runs (274 atoms): 445 to 1,913 s each on 32 vCPUs (AMD EPYC, AMD EPYC 9755).", "HSE06 single point with a search for lower states in our DFT code, 13 runs (274 atoms): 684 to 3,363 s each on 32 vCPUs (AMD EPYC, Intel Xeon).", "HISS single point with a search for lower states in our DFT code, 5 runs (274 atoms): 706 to 1,007 s each on 32 vCPUs (AMD EPYC).", "HISS single point with a search for lower states in our DFT code (275 atoms): 75 s on one H100.", "TASK single point with a search for lower states in our DFT code, 6 runs (274 to 275 atoms): 131 to 704 s each on 16 vCPUs (AMD EPYC, Intel Xeon).", "HSE06 relaxation in our DFT code (550 atoms): 34 s on one H200.", "HSE06 relaxation in our DFT code, 5 runs (549 atoms): 43 to 87 s each on one H100."]}